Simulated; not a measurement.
{"material": "amorphous Sb₁₃Ge₉S₇₈", "family": "infrared chalcogenide glasses", "design": {"base": "S", "second": "Sb", "second_percent": 13, "third": "Ge", "third_percent": 9, "fourth": null, "fourth_percent": 0}, "nominal_atomic_percent": {"Ge": 9.0, "S": 78.0, "Sb": 13.0}, "method": "One cell of this glass, which learned potentials quenched from the melt and DFT then relaxed. One cell's values scatter about the glass's. The melts were cooled under a load, which was chosen to bring six trial glasses near their measured densities. So fast a quench leaves more disorder than a real glass has, and the composition may really crystallise or unmix. VASP then calculated the cells in r²SCAN+rVV10 at one k-point, without spin. A cell counts as relaxed if no force is over 0.15 eV/Å. A learned potential proposes how the ions follow a strain or a field, and directions in which it slides are pinned. That can leave one cell's modulus a fifth too high. The moduli are Voigt's averages, an upper bound. Neighbours are counted within 0.4 Å of the sum of their covalent radii but not across four-membered rings, and their means are over the atoms. The mean bond length averages each kind of bond's median. The formation energy is from the elements' crystals and molecules, whose runs had their own cutoff and k-meshes, with no correction. The electrons' responses are plain r²SCAN's. The spectrum is of independent electrons on a finer mesh, with the empty bands raised by HSE06's shift. Tauc's line is fitted where α is 100,000 to 400,000 per cm. The index is at 1550 nm, from that spectrum alone. The index leaves out the defects' absorption, below the Tauc gap or under 0.25 eV in r²SCAN. A nearly gapless cell's index can be a fifth from the others'.", "check_against_measurements": {"summary": "Against measurements on chalcogenide films and glasses, this method's mean error, and its root-mean-square error in a change, were: density 3% low and 4% (32 cases, and 1 with no value); Young's modulus 14% low and 20% (32 cases); index 7% high and 11% (18 cases); dielectric constant κ 4% high and 24% (8 cases, and 2 with no value); Tauc gap 22% low and 29% (27 cases). Over amorphous materials of all sorts, they were 1% high and 2% for 50 bond lengths, and 1% high and 13% for 53 coordination numbers. Between like materials the Tauc gap did no better than predicting no change. There were too few cases to judge dielectric constant κ. No formation energy or thermal conductivity was compared.", "properties": {"density": {"bar": "met", "least_change_taken_as_resolved": "10%"}, "Young's modulus": {"bar": "missed, with an error in a change of 20%, against a bar of 13% and 44% for predicting no change", "least_change_taken_as_resolved": "22%"}, "refractive index": {"bar": "missed, with an error in a change of 11%, against a bar of 3.5% and 22% for predicting no change", "least_change_taken_as_resolved": "13%"}, "mean bond length": {"bar": "missed, with an error in a change of 2.7% among films, against a bar of 2% and 22% for predicting no change", "least_change_taken_as_resolved": "4%"}, "mean coordination number": {"bar": "missed, with an error in a change of 13% (15% among films), against a bar of 10% and 69% for predicting no change", "least_change_taken_as_resolved": "17%"}}, "failed": {"Tauc gap, between like materials": "an error in a change of 29%, against a bar of 9% and 24% for predicting no change"}}, "atoms_in_the_cell": {"Ge": 9, "S": 80, "Sb": 14}, "density_g_per_cm3": 2.901, "youngs_modulus_gpa": 14.563, "mean_coordination": 2.311, "mean_bond_length_angstrom": 2.268, "formation_energy_ev_per_atom": -0.089, "bulk_modulus_gpa": 9.105, "shear_modulus_gpa": 5.904, "failures": [], "structure_from_the_learned_potential": {"cubic_cell_side_angstrom": 13.923, "positions_angstrom": {"Ge": [[6.462, 10.739, 11.616], [13.726, 10.785, 7.272], [12.662, 6.681, 0.984], [2.49, 0.268, 0.021], [0.743, 8.314, 12.683], [12.983, 3.495, 7.788], [10.583, 4.889, 3.196], [0.816, 10.037, 9.824], [2.395, 2.732, 7.902]], "S": [[12.713, 12.263, 5.998], [1.124, 0.69, 3.618], [12.636, 10.345, 9.172], [9.169, 13.444, 5.059], [5.952, 13.072, 6.861], [9.065, 0.33, 8.324], [0.646, 2.598, 6.504], [12.508, 8.199, 13.305], [2.665, 0.74, 8.894], [12.841, 2.54, 2.612], [7.14, 12.203, 2.635], [10.752, 12.307, 2.104], [7.5, 2.382, 5.552], [9.723, 13.723, 11.652], [12.69, 4.253, 3.735], [13.489, 5.637, 8.089], [3.776, 11.563, 1.282], [4.14, 8.388, 11.172], [7.239, 6.036, 11.881], [7.598, 3.746, 8.973], [13.55, 7.539, 2.841], [5.233, 6.59, 8.995], [9.146, 3.289, 2.88], [0.18, 5.178, 0.375], [11.578, 10.8, 0.779], [6.397, 2.287, 1.2], [9.516, 9.573, 3.416], [6.228, 0.658, 10.418], [1.777, 11.279, 8.245], [2.314, 8.194, 0.334], [3.724, 13.584, 1.764], [6.658, 12.256, 13.203], [4.746, 3.652, 1.479], [10.912, 3.739, 7.044], [1.062, 10.422, 11.978], [10.542, 6.074, 1.238], [4.208, 2.554, 6.587], [11.805, 4.683, 11.26], [0.934, 11.34, 3.154], [12.999, 2.101, 9.543], [3.765, 2.817, 3.121], [3.216, 7.516, 5.403], [1.56, 7.975, 9.402], [13.86, 9.024, 5.934], [9.74, 2.71, 13.318], [6.083, 9.108, 1.603], [1.973, 13.775, 5.174], [11.409, 2.746, 10.684], [5.525, 13.762, 5.052], [6.55, 9.816, 8.466], [7.272, 0.853, 4.326], [7.505, 8.98, 12.374], [6.849, 8.275, 5.199], [13.323, 1.119, 13.14], [2.568, 5.582, 5.32], [11.831, 11.614, 12.882], [10.018, 11.714, 11.867], [0.371, 13.45, 0.183], [3.327, 13.296, 12.085], [9.692, 9.292, 8.654], [7.178, 11.405, 9.557], [9.888, 0.69, 6.484], [10.476, 5.877, 10.273], [2.228, 4.409, 9.289], [9.969, 6.307, 4.774], [2.161, 11.641, 4.681], [0.912, 2.195, 12.246], [5.368, 5.47, 1.966], [7.958, 8.295, 8.891], [7.706, 4.93, 7.384], [10.133, 9.257, 6.636], [6.83, 4.072, 12.117], [3.133, 8.37, 3.529], [10.968, 0.173, 1.237], [12.916, 0.945, 3.865], [0.504, 7.01, 10.859], [5.812, 5.892, 7.205], [3.625, 5.467, 12.224], [4.262, 10.385, 11.536], [2.225, 2.496, 13.822]], "Sb": [[8.223, 10.318, 5.405], [11.099, 6.075, 7.851], [4.572, 4.466, 10.264], [5.32, 7.217, 12.992], [7.87, 10.632, 0.75], [3.928, 1.41, 10.876], [1.729, 6.477, 2.039], [4.699, 4.329, 4.94], [12.766, 10.461, 4.282], [8.856, 0.533, 13.851], [8.249, 7.466, 3.359], [8.112, 4.075, 0.645], [6.78, 1.383, 8.08], [5.206, 10.756, 3.181]]}}, "structure_relaxed_by_dft": {"cubic_cell_side_angstrom": 14.125, "positions_angstrom": {"Ge": [[6.561, 10.786, 11.84], [13.752, 10.586, 7.18], [12.932, 6.783, 1.009], [2.544, 0.205, 14.112], [0.653, 8.484, 12.798], [13.115, 3.559, 8.088], [10.785, 4.998, 3.414], [0.693, 9.973, 9.821], [2.205, 2.559, 7.997]], "S": [[12.693, 12.006, 5.851], [1.285, 0.901, 3.755], [12.73, 9.805, 9.025], [9.067, 13.901, 5.083], [5.972, 13.453, 6.995], [8.955, 0.468, 8.357], [0.385, 2.469, 6.712], [12.679, 8.374, 13.599], [2.634, 0.585, 8.98], [13.202, 2.829, 2.61], [7.239, 12.304, 2.741], [10.688, 12.747, 2.144], [7.233, 2.55, 5.515], [9.754, 0.045, 11.802], [12.828, 4.304, 4.047], [13.82, 5.662, 8.231], [3.858, 11.752, 1.307], [4.927, 8.304, 10.717], [7.628, 5.859, 12.282], [8.425, 3.753, 9.953], [14.046, 7.55, 2.784], [5.132, 6.166, 8.349], [9.487, 3.274, 2.965], [0.19, 5.239, 0.292], [11.389, 11.169, 0.772], [6.449, 2.708, 0.98], [9.804, 9.822, 3.738], [6.156, 0.509, 10.546], [1.482, 11.329, 8.238], [2.371, 8.369, 0.099], [3.765, 13.734, 1.783], [6.657, 12.298, 13.483], [4.863, 4.087, 1.63], [11.034, 3.911, 7.468], [0.809, 10.565, 11.962], [10.806, 6.274, 1.49], [3.967, 2.536, 6.601], [12.215, 4.958, 11.558], [1.123, 11.462, 3.142], [13.197, 2.256, 9.922], [3.951, 3.003, 3.184], [3.527, 7.545, 5.167], [1.764, 8.025, 9.683], [0.011, 8.923, 5.745], [9.649, 3.015, 13.513], [6.016, 9.226, 1.628], [1.674, 13.955, 5.355], [11.706, 3.024, 11.118], [5.439, 13.993, 5.145], [6.651, 10.224, 8.522], [7.081, 0.997, 4.347], [7.757, 9.115, 12.641], [6.952, 8.607, 5.282], [13.639, 1.335, 13.576], [2.413, 5.81, 5.253], [11.815, 12.014, 13.156], [10.044, 12.178, 12.025], [0.381, 13.665, 0.071], [3.415, 13.368, 12.305], [9.622, 9.189, 8.923], [7.337, 11.614, 9.848], [9.66, 1.002, 6.486], [10.948, 6.214, 10.547], [2.104, 4.228, 9.433], [9.957, 6.322, 5.004], [2.184, 11.926, 4.755], [0.987, 2.261, 12.524], [5.629, 5.764, 2.323], [7.74, 8.49, 9.001], [8.315, 5.428, 8.78], [10.178, 9.221, 6.925], [7.055, 4.057, 11.484], [3.135, 8.495, 3.458], [10.95, 0.345, 1.194], [13.261, 1.012, 3.467], [0.61, 7.048, 11.063], [6.752, 5.261, 7.468], [3.974, 5.202, 12.084], [4.441, 10.108, 11.571], [2.447, 2.44, 14.014]], "Sb": [[8.45, 10.547, 5.739], [11.474, 6.303, 8.097], [4.538, 4.267, 9.911], [5.463, 7.099, 12.785], [7.869, 10.662, 0.781], [3.878, 1.293, 11.002], [1.9, 6.525, 1.708], [4.522, 4.458, 5.154], [13.121, 10.336, 4.039], [8.827, 0.772, 14.001], [8.487, 7.741, 3.552], [8.344, 4.325, 1.012], [6.63, 1.455, 8.262], [5.313, 10.933, 3.248]]}}, "run_times": ["melt and quench on a learned NEP in LAMMPS, and an anneal on PET-MAD-S 1.6, 6 runs (97 to 103 atoms): 1,165 to 1,526 s each on 4 vCPUs (AMD EPYC).", "r²SCAN+rVV10 relaxation in VASP, 6 runs (97 to 103 atoms): 611 to 2,770 s each on 16 vCPUs (AMD EPYC).", "r²SCAN response to a field in VASP, 3 runs (97 to 103 atoms): 1,322 to 3,259 s each on 16 vCPUs (AMD EPYC, Intel Xeon).", "r²SCAN+rVV10 force constants in VASP, 2 runs (97 atoms): 309 to 866 s each on 16 vCPUs (AMD EPYC).", "r²SCAN+rVV10 elastic constants in VASP, 6 runs (97 to 103 atoms): 946 to 1,692 s each on 16 vCPUs (AMD EPYC, Intel Xeon).", "HSE06 levels in VASP, 4 runs (97 to 103 atoms): 133 to 172 s each on 16 vCPUs (AMD EPYC).", "r²SCAN optical spectrum in VASP, 4 runs (97 to 103 atoms): 382 to 423 s each on 16 vCPUs (AMD EPYC, Intel Xeon).", "r²SCAN response to a field in VASP, with no result: 92 s on 16 vCPUs (AMD EPYC).", "r²SCAN+rVV10 force constants in VASP, with no result: 398 s on 16 vCPUs (AMD EPYC)."]}